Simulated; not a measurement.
{"formula": "Gd2GeCl2", "space_group": "P-3m1", "property": "magnetic ordering temperature, exchange couplings and magnons", "method": {"name": "r²SCAN+rVV10 fit to collinear orders' energies, with a classical Monte Carlo", "program": "The DFT code and UppASD 6.0.2", "known_error": "Our tests had too few crystals with such spins to give its error."}, "notes": ["The couplings are from the energies of collinear orders, with the relaxed crystal held. 16 runs were made, in cells of up to 20 atoms. The k-meshes have 36 to 196 points.", "The Curie–Weiss temperature is much rougher than an ordering temperature, and can have the wrong sign where couplings compete.", "A coupling's neighbours are the number of such pairs that an atom of its first site has, on average.", "The model lacks the coupling between spins two steps apart along a row of neighbours that repeats every 4.12 Å. Where other fits of ours had such a coupling, it made 23 of 149 otherwise stable orders unstable, so a spiral isn't ruled out for the crystal.", "With the same couplings, quantum spins S would have mean-field and Curie–Weiss temperatures (S + 1)/S times as large as these classical ones.", "The model leaves out the spins' dipolar energy, which matters where they order at a few kelvin.", "The remaining notes are on the crystal's structure and ground state.", "r²SCAN+rVV10 can choose the wrong magnetic order, or give one to a crystal that really has none."], "caution": "Some of these results are doubtful; see the notes after them.", "structure": {"cell": {"a": 4.123, "c": 9.106}, "sites": [["Gd", "2d", "1/3", "2/3", 0.1794], ["Ge", "1a", 0, 0, 0], ["Cl", "2d", "1/3", "2/3", 0.6513]], "relaxed_in": "r²SCAN+rVV10", "starting_structure": "a calculated one, made by putting other elements into a structure from the Materials Project or the Crystallography Open Database and relaxing it with the learned potential PET-OMat"}, "values": {"neel_temperature_K": 16, "mean_field_temperature_K": 36, "curie_weiss_temperature_K": -73, "model_keeps_the_order": true, "magnon_bandwidth_meV": 3.9, "fastest_magnon_speed_km_per_s": 2.0, "mean_spins_with_what_they_induce_μB": {"Gd": 7.0}, "chief_couplings": [{"pair": "Gd–Gd", "distance_Å": 4.04, "neighbours": 3, "spins": "33% opposed", "J_meV": -1.47}, {"pair": "Gd–Gd", "distance_Å": 4.12, "neighbours": 6, "spins": "67% opposed", "J_meV": -0.97}, {"pair": "Gd–Gd", "distance_Å": 5.77, "neighbours": 3, "spins": "opposed", "J_meV": -3.05}, {"pair": "Gd–Gd", "distance_Å": 7.1, "neighbours": 6, "spins": "33% opposed", "J_meV": -0.03}, {"pair": "Gd–Gd", "distance_Å": 7.14, "neighbours": 6, "spins": "67% opposed", "J_meV": 0.11}]}, "ground_state": {"method": "r²SCAN+rVV10", "program": "dft", "energy_above_hull_meV_per_atom": 0, "magnetic_order": "antiferromagnetic"}, "notes_on_the_results": {"notes": ["They are fitted to E = −Σ J e·e over pairs of unit vectors, so a positive J favours parallel spins. There are 7 couplings, out to 7.5 Å, which take in those of longer bonds. Of the couplings, 2 are too small to tell from none, and taken as none. The fit misses the energies by 0.03 meV per spin, where those energies span 14 meV per spin.", "All of one atom's couplings add up to: Gd +9.36 meV. In such a sum each counts as positive where it favours this order. In the model, parallel spins lie 14 meV per spin above this order, with the structure held.", "In the model this order is stable against every small turn, so no spiral, canting or other order lies lower.", "In one direction its order has next to no stiffness, since its layers or chains are hardly coupled or since couplings cancel, and a lone layer or chain of such spins never quite orders. So the Monte Carlo's figure is only an estimate: the temperature at which the order spreads across the finite sample that was simulated, or across one of its layers. Whether and where the real crystal orders would depend on its anisotropy and on quantum fluctuations, which are left out. Couplings that oppose this order cancel 37% of those that favour it. The Monte Carlo's figure is sensitive to errors in that share.", "The magnons are from linear spin-wave theory without anisotropy. The long waves' speed in the slowest direction couldn't be settled.", "The remaining notes are on the crystal's structure and ground state.", "In r²SCAN+rVV10, a gap as narrow as this crystal's is often half the real one, or less."]}, "run_times": {"this_property": ["r²SCAN+rVV10 single point, 8 runs (spin-polarised): from 6 s to 18 s (both of those: 20 atoms, 36 k-points) on 16 vCPUs, summing to 95 s.", "r²SCAN+rVV10 single point, 8 runs (spin-polarised): from 6 s (5 atoms, 196 k-points) to 14 s (10 atoms, 64 k-points) on 4 vCPUs (AMD EPYC), summing to 78 s.", "UppASD, classical Heisenberg Monte Carlo temperature scan with the model's ground state and spin waves (4 spins and 48 couplings per cell, supercells of some thousands of spins): 30 s on 16 vCPUs (Intel Xeon).", "Together these used 39 vCPU-minutes."]}}